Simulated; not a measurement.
{"formula": "FeCr2S4", "space_group": "Fd-3m", "property": "sound speeds, the Debye temperature, and rough estimates of the thermal conductivity", "method": {"name": "Christoffel's equation for sound, starting from the crystal as relaxed in BEEF-vdW", "program": "VASP 6.6.1", "run_in": "BEEF-vdW", "by_quantity": ["Debye temperature, longitudinal speed of sound, transverse speed of sound: BEEF-vdW, from the elastic constants"], "in_general": "The elastic constants, from strained cells in the ground state's own method, give the speeds and the Debye temperature. Cahill's model gives the conductivity of a glass, and Slack's formula a rough one for the crystal, with no scattering calculated and the anharmonicity guessed from Poisson's ratio. In our test on 51 measured crystals, with r²SCAN's elastic constants, Slack's was typically off by a factor of 2.6, either way. The ground state's own program gives the stresses. Our own scripts fit the elastic constants to them, and apply the published formulas.", "caveats": ["The ground state's runs didn't search the filling of the open d or f shell, so a state of lower energy, perhaps with a gap, may have been missed."]}, "values": {"longitudinal_sound_speed_of_a_polycrystal_in_km/s": 5.86, "shear_sound_speed_of_a_polycrystal_in_km/s": 3.21, "Debye_mean_of_the_sound_speeds_in_km/s": 3.57, "highest_sound_speed_in_any_direction_in_km/s": 5.95, "lowest_sound_speed_in_any_direction_in_km/s": 3.03, "acoustic_impedance_of_a_polycrystal_in_MRayl": 22.4, "Debye_temperature_from_the_elastic_constants_in_K": 407, "least_lattice_thermal_conductivity_at_300_K_by_Cahill's_model_in_W/(m_K)": 0.88, "lattice_thermal_conductivity_at_300_K_by_Slack's_formula_in_W/(m_K)": null}, "structure": {"origin_choice": 2, "cell": {"a": 10.001}, "sites": [["Fe", "8a", 0.125, 0.125, 0.125], ["Cr", "16d", 0.5, 0.5, 0.5], ["S", "32e", 0.2584, 0.2584, 0.2584]], "relaxed_in": "BEEF-vdW", "starting_structure": "a measured one from the Crystallography Open Database"}, "notes_on_the_results": {"notes": ["Sound, from the elastic constants by VASP's BEEF-vdW: in a polycrystal 5.86 km/s lengthwise and 3.21 in shear, from a bulk modulus of 78.9 GPa, a shear modulus of 39.4 GPa and a density of 3.83 g/cm³. Its acoustic impedance is 22.4 MRayl.", "The three waves' speeds in km/s are 5.73, 3.33 and 3.33 along a. Over all directions they range from 3.03 to 5.95.", "Debye temperature: 407 K, from a mean speed of 3.57 km/s, which is over the single crystal's directions and weights the slowest waves most.", "Cahill's model gives 0.88 W/(m K) at 300 K for the conductivity that its lattice would have as a glass, which is roughly the least that it could have.", "In BEEF-vdW it is a metal, whose electrons carry and scatter heat, so Slack's estimate is left out."]}, "run_times": {"this_calculation": ["The learned potential PET-OMat, finite-difference Hessian to precondition DFT's relaxation, 3 runs (14 atoms): 7 to 8 s each on 4 vCPUs (AMD EPYC), summing to 23 s.", "VASP, BEEF-vdW relaxation in a fixed cell for the elastic constants, 3 runs (14 atoms, 8×8×8 k-mesh, spin-polarised): from 6.0 min (1 step) to 69 min (6 steps) on 16 vCPUs, summing to 1.9 h.", "Together these used 30 vCPU-hours."]}}